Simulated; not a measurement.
{"formula": "Li3InF6", "space_group": "P2_1/c", "property": "refractive index and optical absorption", "method": {"name": "r²SCAN by independent particles, moved to HSE06's gap, without excitons, local fields, phonons or spin–orbit coupling", "program": "dft", "known_error": "In our tests on 54 crystals with direct gaps over 1.2 eV, it missed the refractive index measured below the gap by 3% on average, while Abbe numbers were about a quarter too high, and absorption near the edge was often only half the measured."}, "notes": ["The onsets rest on HSE06's gap, which is too narrow in such halides, and leave out excitons, which lower a real edge and so take back part of that error. In our tests on five, that gap lay from 1.5 eV under the measured edge of absorption to 0.3 above it.", "The remaining notes are on the crystal's structure and ground state.", "The gap of a halide in r²SCAN is typically 25 to 35% too narrow, by our tests."], "structure": {"cell": {"a": 5.154, "b": 5.179, "c": 9.444, "beta": 122.43}, "sites": [["Li", "2a", 0, 0, 0], ["Li", "4e", 0.239, 0.023, 0.7333], ["In", "2d", 0.5, 0, 0.5], ["F", "4e", 0.0935, 0.1796, 0.4393], ["F", "4e", 0.2354, 0.6692, 0.4044], ["F", "4e", 0.4109, 0.1188, 0.2653]], "relaxed_in": "r²SCAN", "starting_structure": "a calculated one from the Alexandria database"}, "values": {"refractive_index_at_long_wavelengths": 1.44, "electronic_permittivity": 2.07, "refractive_index_at_589_nm": 1.45, "birefringence_at_long_wavelengths": 0.007, "birefringence_at_589_nm": 0.007, "abbe_number": 91, "onset_of_direct_absorption_at_1_per_μm_eV": 7.79, "onset_above_band_gap_eV": 0.1, "onset_of_direct_absorption_at_10_per_μm_eV": 8.32, "direct_absorption_at_589_nm_per_μm": 0, "efficiency_of_an_ideal_solar_cell_0.5_μm_thick_by_direct_absorption_percent": 0.0}, "ground_state": {"method": "r²SCAN", "program": "dft", "energy_above_hull_meV_per_atom": 43, "magnetic_order": "none"}, "notes_on_the_results": {"notes": ["Every transition is moved up by 1.46 eV, which makes the least direct gap 7.74 eV, as in HSE06. The band gap in HSE06 is 7.69 eV, and without phonons nothing is absorbed between the two.", "The transition across r²SCAN's least direct gap, at Γ, is weak: its Kane energy 2|p|²/m is 0.87 eV, as a mean over polarisations. The first transition at that point whose mean Kane energy is 1 eV or more lies 0.20 eV higher.", "Some polarisation reaches 1 per μm at 7.74 eV, and at 8.04 eV all of them do, a spread of 0.30 eV. The first polarisation lies at 14° from c and the last at 16° from a, 88° apart.", "Up to 15 eV, the mean ε₂, smoothed by 0.1 eV, has peaks of 1.1 at 9.7 eV, 1.6 at 12.7 eV and 1.9 at 13.6 eV."]}, "run_times": {"this_property": ["HSE06 single point with band energies (20 atoms, 24 k-points, bands at 7 k-points): 11 s on 16 vCPUs (Intel Xeon).", "r²SCAN single point with independent-particle optics (20 atoms, 72 k-points, 118 bands, k·p interpolation between the k-points): 1.9 min on 4 vCPUs (Intel Xeon).", "r²SCAN single point with independent-particle optics (20 atoms, 72 k-points, 1 k-point for the optics, 37 empty bands): 33 s on 4 vCPUs (Intel Xeon).", "Together these used 13 vCPU-minutes."]}}